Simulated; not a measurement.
{"formula": "Ba3Zn2Al4", "space_group": "C2/m", "property": "Bader charges", "method": {"name": "r²SCAN, with Bader's analysis of the density", "program": "our DFT code", "known_error": "In our tests on over 100 crystals, our DFT code's and VASP's mean charges of an element differed by 0.01 e in the median, and by about 0.3 e at most, in perchlorates, where our DFT code's match a calculation with all the electrons."}, "notes": ["Sites are numbered by element in the order of the structure's list, and are given only where an element's atoms differ by 0.05 e or more.", "A Bader charge is not an oxidation state: in a salt it's usually smaller, and in an alloy it also counts how the atoms share the space.", "Our own script averages the atoms' charges, and gives any maximum of the density on a bond between two like atoms of a non-metal or metalloid to those atoms.", "Electrons between the atoms, as in an electride, count as an atom's unless the density has a maximum there."], "structure": {"cell": {"a": 12.565, "b": 4.437, "c": 10.136, "beta": 111.97}, "sites": [["Ba", "2a", 0, 0, 0], ["Ba", "4i", 0.4178, 0, 0.3143], ["Zn", "4i", 0.2996, 0, 0.7056], ["Al", "4i", 0.1783, 0, 0.4379], ["Al", "4i", 0.2641, 0, 0.9409]], "relaxed_in": "r²SCAN", "starting_structure": "a calculated one from the Alexandria database"}, "values": {"mean_charges_e": {"Ba": 1.14, "Zn": -1.15, "Al": -0.28}, "charges_of_unlike_sites_e": {"Ba1": 1.18, "Ba2": 1.12, "Al1": -0.13, "Al2": -0.44}, "mean_basin_volumes_Å3": {"Ba": 30.8, "Zn": 29.4, "Al": 27.7}}, "ground_state": {"method": "r²SCAN", "program": "our DFT code", "energy_above_hull_meV_per_atom": 40, "magnetic_order": "none"}, "run_times": {"this_property": ["Our DFT code, r²SCAN single point with Bader charges (9 atoms, 400 k-points): 12 s on 16 vCPUs (AMD EPYC)."]}}